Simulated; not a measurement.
{"property": "adsorption energy", "adsorbate": "HNEtMe", "adsorbate_name": "ethylmethylamine", "adsorbate_formula": "C3H9N", "surface": "bare NiSi(010), in the setting Pnma, whose b is the shortest axis", "series": ["Adsorption of the secondary amines on bare NiSi(010), in the setting Pnma, whose b is the shortest axis, changing the alkyl groups", "Adsorption of HNEtMe on bare silicides and aluminides, changing the compound"], "definition": "The energy of the slab with one adsorbate, less those of the relaxed clean slab and the free adsorbate, so that a negative one means binding. It has no zero-point, thermal or spin–orbit term.", "method": "Plane-wave PAW DFT, with a dipole correction and Gaussian smearing of 0.2 eV, extrapolated to none. r²SCAN+rVV10 relaxed the slabs at a cutoff of 570 eV with a shifted 2×2 mesh, and their energies are single points with a shifted 3×3 mesh. rev-vdW-DF2 and vdW-DF2 each relaxed the lowest structure and its references again, with no search of its own (so a looser form may be lower in it) and with the slab scaled to its own lattice, at 510 eV (570 for vdW-DF2). The free adsorbate is in a box, at Γ with 0.01 eV of smearing, relaxed from a conformer that the learned potential OrbMol chose. The DFT code's cutoffs are the middle of a smooth edge, and its single points have its search for lower electronic states. The slab's runs have no spin.", "slab": "The slab was cut from the bulk crystal, with 5 atomic layers. The lowest 2 are held at the bulk's places. Its cell has 40 Ni and 40 Si, and one adsorbate on one side, which is 0.89 per nm².", "search": "The learned potential PET-MAD with D3 and another learned potential proposed poses from 240 starts and 48 further moves. DFT took a few steps in 10 trials, and went on to relax 5. The search was for the whole molecule, and didn't look for its reactions, whose products may lie much lower. Starts were put in contact, so a barrier may lie between the gas and a structure here.", "known_errors": "This sort of face wasn't checked against measurements. On others r²SCAN+rVV10 mostly bound small adsorbates too strongly, with mean errors of 23% for atoms, radicals and CO on bare metals, 31% for other molecules there and 41% on bare conducting compounds. Against the RPA on its own structures, on Cu, Ru, Mo and TiN, r²SCAN+rVV10 bound molecules more strongly by 0.42 eV on average (44%, in 38 cases), and atoms and radicals by 0.45 eV (12%, in 17). rev-vdW-DF2 did so by 21% and 13%. In 70 random cases, two searches that were at least as thorough as this one differed by over 0.05 eV in five (by up to 1.2 eV, or about 50%), and in a sixth only one of them found a minimum with the molecule whole. So a lower structure is missed in a few per cent or more. In 25 cases, 1.3 to 2 times the area moved the energy by 0.02 eV on average (1%), and 0.19 at most. On ten metallic faces two more held layers moved CO's and O's energies by 0.06 eV on average (2%), and by 0.13 at most.", "notes": ["This five-layer slab takes a (1×2) distortion of up to 0.5 Å, which is calculated and not a measured one, and an adsorbate can change it.", "The energies here count from a higher, metastable form."], "doubts": ["Some of these results are doubtful; see the notes after them."], "adsorption_energy_eV": {"r²SCAN+rVV10": -1.8, "rev-vdW-DF2": -1.59, "vdW-DF2": -1.04}, "agreement": "The 3 functionals agree on the sign. They span 0.76 eV, or 42% of r²SCAN+rVV10's value.", "log10_of_the_desorption_rate_per_s": {"about": "Only an estimate, which takes the binding energy for the barrier. Its prefactor of 1e16 per second is assumed, and could be off by two or three powers of ten. Each 0.1 eV of error in the energy is about another, and r²SCAN+rVV10 mostly binds too strongly, so the true rate is probably higher, and may lie outside the range. A reaction may come first.", "150 °C": {"r²SCAN+rVV10": -5, "range_over_the_functionals": [-5, 4]}, "300 °C": {"r²SCAN+rVV10": 0, "range_over_the_functionals": [0, 7]}}, "in_r²SCAN+rVV10": {"geometry": {"about": "A bond here is a distance within 0.4 Å of the sum of two covalent radii, or 0.3 Å with H.", "binding": "Its N is bonded to 1 Si of the surface.", "bonds_to_the_surface": {"adsorbate N (which had bonds to 2 C and 1 H) to surface Si": {"ang": [1.95], "bond_index_ICOBI": [0.54]}}, "height_of_its_lowest_N_over_the_outermost_Ni_and_Si_ang": 1.85, "its_most_changed_bonds_free_and_adsorbed_ang": {"C–N": [[1.455, 1.496], [1.452, 1.485]], "C–H": [[1.103, 1.089], [1.106, 1.093], [1.09, 1.093], [1.093, 1.09]], "N–H": [[1.014, 1.028]]}, "angles_free_and_adsorbed_deg": {"at its bonded N": [[108.9, 109.5, 112.6], [107.7, 109.2, 112.3]]}, "largest_move_in_the_slab_but_for_H_ang": {"Si": 0.05}, "shortest_distance_to_its_periodic_images_ang": 5.75}, "parts_of_the_energy_eV": {"straining_the_slab": 0.04, "straining_the_adsorbate": 0.13, "between_its_periodic_images_without_the_slab": 0.0, "joining_the_two_in_those_shapes": -1.97}, "rVV10's_term_within_the_whole_eV": -0.39, "bader_charges_e": {"net_on_the_adsorbate's_atoms": -0.06, "at_its_closest_bonds_before_and_after": {"adsorbate N (which had bonds to 2 C and 1 H)": [-1.03, -1.29], "surface Si": [0.27, 0.72]}}, "dipole_of_the_free_adsorbate_debye": 0.9, "work_function_clean_and_covered_eV": [4.81, 3.67], "other_relaxed_structures": [{"binding": "Its N is bonded to 1 Si of the surface.", "closest_bonds": ["adsorbate N (which had bonds to 2 C and 1 H) to surface Si, 1.96 Å"], "energy_from_the_same_zero_eV": -1.76}, {"binding": "Its N is bonded to 1 Ni of the surface.", "closest_bonds": ["adsorbate N (which had bonds to 2 C and 1 H) to surface Ni, 2.06 Å"], "energy_from_the_same_zero_eV": -1.37}], "structure": {"about": "In Å, from the slab's nearest atom, with z along the outward normal.", "cell_ang": [[10.179, 0.0, 0.0], [0.0, 11.095, 0.0], [0.0, 0.0, 28.0]], "adsorbate": ["C 1.91 -1.10 3.66", "C 1.56 -0.31 2.41", "N 0.26 -0.73 1.79", "C -0.91 -0.41 2.65", "H 2.91 -0.81 3.98", "H 1.92 -2.17 3.45", "H 1.23 -0.90 4.49", "H 1.48 0.76 2.60", "H 2.33 -0.45 1.65", "H 0.30 -1.74 1.64", "H -0.96 0.67 2.76", "H -1.81 -0.77 2.16", "H -0.80 -0.89 3.63"], "nearest_atoms_of_the_slab": ["Si 0.00 0.00 0.00", "Ni 3.42 1.43 -0.05", "Si 2.58 -2.74 -0.03", "Si -2.52 -2.70 0.03", "Ni 0.86 -4.13 -0.06", "Ni -1.69 1.46 -0.08", "Ni 0.98 -1.66 -1.45", "Ni 0.89 2.19 -0.16", "Si 5.12 0.00 0.01", "Si 1.92 0.55 -1.45", "Ni 3.54 -1.07 -1.42", "Ni -1.56 -1.06 -1.37", "Si -0.65 -3.28 -1.48"]}}, "as_the_other_functionals_relaxed_it": {"rev-vdW-DF2": {"lattice_longer_by_percent": 0.9, "bond_from_its_N_to_Si_ang": 1.98, "clean_slab's_largest_move_from_r²SCAN+rVV10's_scaled_one_ang": 0.5}, "vdW-DF2": {"lattice_longer_by_percent": 4.0, "bond_from_its_N_to_Si_ang": 2.07, "clean_slab's_largest_move_from_r²SCAN+rVV10's_scaled_one_ang": 0.5}}, "orbital_levels_from_the_vacuum_eV": {"about": "An empty level within 1.2 eV of the vacuum is left out.", "r²SCAN+rVV10": {"free_adsorbate": {"highest_filled": -5.27}}}, "notes_on_the_results": {"doubts": ["In rev-vdW-DF2 an atom of the slab far from the adsorbate moved by 0.4 Å, so that value may depend on the size of the cell, and compare two forms of the slab."]}, "runs_below": "They are those on the slab with its adsorbate, and any that ran out of memory. The references' had like inputs, and are left out with their warnings. The first steps were stopped after six on purpose, which the DFT code can call a failure.", "run_times": ["relaxations with a learned potential, and not DFT (93 atoms): 38 s on one shared H100.", "search for poses with the learned potential PET-MAD-S 1.6.0 and D3 (93 atoms): 1,027 s on 16 vCPUs (AMD EPYC).", "r²SCAN+rVV10 first steps from several poses in the DFT code, 3 runs (93 atoms): 360 to 2,164 s each on 8 vCPUs (AMD EPYC, Intel Xeon).", "r²SCAN+rVV10 relaxation, 4 runs (93 atoms): 82 to 1,150 s each on 8 vCPUs (AMD EPYC, Intel Xeon).", "run in the DFT code that needed more memory: 924 s on 8 vCPUs (Intel Xeon).", "r²SCAN+rVV10 single point (93 atoms): 446 s on 16 vCPUs (AMD EPYC).", "r²SCAN+rVV10 single point, 4 runs (93 atoms): 398 to 1,012 s each on 8 vCPUs (AMD EPYC, Intel Xeon).", "rev-vdW-DF2 relaxation (93 atoms): 171 s on 8 vCPUs (AMD EPYC).", "rev-vdW-DF2 single point (93 atoms): 150 s on 8 vCPUs (Intel Xeon).", "vdW-DF2 relaxation (93 atoms): 608 s on 8 vCPUs (Intel Xeon).", "vdW-DF2 single point (93 atoms): 204 s on 8 vCPUs (Intel Xeon)."]}